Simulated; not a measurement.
{"formula": "V2Pd9Al", "space_group": "P4/mmm", "property": "relaxed structure and formation energy", "method": {"name": "r²SCAN", "program": "dft", "known_error": "On magnetic metals in our tests, it missed measured formation enthalpies by 0.08 eV per atom and volumes by 2% on average. Its competing phases and elements may have used any of our builds. Put on one zero, their energies agreed within 0.13 meV per atom in nine of ten, but about one magnetic run in fifty ended in another state."}, "notes": ["A learned potential took the relaxation's first steps, and DFT finished it. No distortion of lower symmetry was looked for, except any that an order of spins or orbitals brings, so the crystal may be unstable against one.", "The hull is built from a list of measured and predicted phases of these elements, in the same method. Most of those were relaxed by a learned potential and then loosely by DFT, which in a few left the potential's cell as it was.", "In our tests the cohesive energies of 22 transition metals missed by 0.4 eV per atom on average, and a compound carries its elements' errors in proportion.", "The states at the Fermi level are averaged over about 0.1 eV.", "A label such as Pd1 counts that element's sites, in the structure's order.", "The formation energy is relative to bcc V, fcc Pd (ferromagnetic in r²SCAN, unlike the real metal; the moments lower that metal by about 10 meV per Pd atom) and fcc Al.", "Our list of phases has no other structure of this formula, so none was compared.", "r²SCAN can give a metal moments that are too large, or that the real one lacks, and can choose the wrong order."], "structure": {"cell": {"a": 3.859, "c": 11.695}, "sites": [["V", "2g", 0, 0, 0.3292], ["Pd", "1c", 0.5, 0.5, 0], ["Pd", "2e", 0, 0.5, 0.5], ["Pd", "2h", 0.5, 0.5, 0.3337], ["Pd", "4i", 0, 0.5, 0.1678], ["Al", "1a", 0, 0, 0]], "relaxed_in": "r²SCAN", "before_relaxation": {"source": "a calculated one from the Alexandria database", "space_group": "P4/mmm", "cell": {"a": 3.892, "c": 11.731}, "sites": [["V", "2g", 0, 0, 0.3298], ["Pd", "1c", 0.5, 0.5, 0], ["Pd", "2e", 0, 0.5, 0.5], ["Pd", "2h", 0.5, 0.5, 0.3346], ["Pd", "4i", 0, 0.5, 0.1695], ["Al", "1a", 0, 0, 0]]}}, "values": {"formation_energy_eV_per_atom": -0.399, "energy_above_hull_meV_per_atom": 4, "cohesive_energy_eV_per_atom": 4.55, "band_gap_eV": 0.0, "states_at_fermi_level_per_eV_per_atom": 0.58, "unenhanced_sommerfeld_coefficient_mJ_per_K2_per_mol_of_atoms": 1.36, "density_g_per_cm3": 10.36, "volume_Å3_per_atom": 14.52, "magnetic_order": "antiferromagnetic", "kind_of_order_is_decided_in_this_method": true, "net_moment_μB_per_formula_unit": 0.0, "dimensions_of_bonding": 3, "is_polar": false, "nearest_neighbours_Å": {"V–Pd": 2.7, "Pd–Al": 2.73, "Pd–Pd": 2.73}, "neighbours": {"V": "12 Pd (4 at 2.70, 4 at 2.73 and 4 at 2.78 Å) [cuboctahedron]", "Pd1": "4 Al at 2.73 Å and 8 Pd at 2.75 Å [cuboctahedron]", "Pd2": "8 Pd (4 at 2.73 and 4 at 2.74 Å) and 4 V at 2.78 Å [cuboctahedron]", "Pd3": "4 V at 2.73 Å and 8 Pd at 2.74 Å [cuboctahedron]", "Pd4": "2 V at 2.70 Å, 8 Pd (4 at 2.73, 2 at 2.74 and 2 at 2.75 Å) and 2 Al at 2.75 Å [cuboctahedron]", "Al": "12 Pd (4 at 2.73 and 8 at 2.75 Å) [cuboctahedron]"}, "shortest_distances_of_other_pairs_Å": {"V–Al": 3.85, "V–V": 3.86, "Al–Al": 3.86}, "lowest_mixture_of_other_formulas": [{"formula": "VPd3", "space_group": "I4/mmm", "share_of_atoms": 0.6, "formation_energy_eV_per_atom": -0.278, "structure_is_from": "the Materials Project"}, {"formula": "Pd13Al5", "space_group": "C2/m", "share_of_atoms": 0.3, "formation_energy_eV_per_atom": -0.714, "structure_is_by_analogy": true}, {"formula": "VPd5", "space_group": "Cmmm", "share_of_atoms": 0.1, "formation_energy_eV_per_atom": -0.224, "structure_is_from": "Alexandria"}], "energy_above_that_mixture_meV_per_atom": 4}, "run_times": {"relaxation_and_ground_state": ["The learned potential PET-OMat, first guess at the structure, which DFT may not use (12 atoms): 14 s on 4 vCPUs (AMD EPYC).", "r²SCAN single point, 7 runs (12 atoms): from 13 s (243 k-points, light settings) to 29 s (243 k-points, spin-polarised, light settings) on 4 vCPUs (AMD EPYC), summing to 2.7 min.", "r²SCAN single point, 12 runs (spin-polarised): from 13 s (24 atoms, 100 k-points, light settings) to 43 s (24 atoms, 294 k-points) on 16 vCPUs (AMD EPYC), summing to 4.3 min.", "r²SCAN relaxation (12 atoms, 256 k-points, spin-polarised, 5 steps): 20 s on 16 vCPUs (AMD EPYC).", "r²SCAN single point with band energies (24 atoms, 294 k-points, bands at 72 k-points, spin-polarised): 76 s on 16 vCPUs (AMD EPYC).", "Together these used 1.8 vCPU-hours."]}}